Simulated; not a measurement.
{"formula": "Ba3SnS4", "space_group": "Pm-3m", "property": "electric field gradients and quadrupole couplings", "method": {"name": "r²SCAN+rVV10", "program": "dft", "known_error": "In our tests on 74 crystals, 83 quadrupole couplings of various elements lay typically 10% from the measured ones, and within 25% four times in five, though small ones can be far off."}, "notes": ["The gradients are for atoms at rest. Vzz is the tensor's principal value of largest size. A coupling is the size of eQVzz/h, for the isotope's tabulated quadrupole moment Q (Stone, IAEA, INDC(NDS)-0833, 2021). A site's number counts its element's sites in the structure's order.", "Spin–orbit coupling is left out, which can move the gradients at and beside Sn. In our tests it moved some heavy elements' by next to nothing, and Bi's in Bi₂Se₃ by over half.", "The remaining notes are on the crystal's structure and ground state.", "With spin–orbit coupling a gap in r²SCAN+rVV10 is usually too narrow, so it needn't be nearer the real one than the gap without."], "caution": "The crystal's structure or ground state is in some doubt; see the notes after the results.", "values": {"sites": {"Ba": {"Vzz_1e21_V_per_m2": -0.78, "asymmetry": 0.0, "isotope": "137Ba", "quadrupole_coupling_size_MHz": 4.48, "highest_NQR_line_MHz": 2.24}, "Sn": {"Vzz_1e21_V_per_m2": 0.0}, "S1": {"Vzz_1e21_V_per_m2": 0.0}, "S2": {"Vzz_1e21_V_per_m2": 10.4, "asymmetry": 0.0, "Vzz_axis": "along ⟨100⟩ (towards a neighbouring Sn)", "isotope": "33S", "quadrupole_coupling_size_MHz": 17.4, "highest_NQR_line_MHz": 8.69}}}, "structure": {"cell": {"a": 6.264}, "sites": [["Ba", "3c", 0, 0.5, 0.5], ["Sn", "1a", 0, 0, 0], ["S", "1b", 0.5, 0.5, 0.5], ["S", "3d", 0.5, 0, 0]], "relaxed_in": "r²SCAN+rVV10", "starting_structure": "a calculated one from the Materials Project"}, "ground_state": {"method": "r²SCAN+rVV10", "program": "dft", "energy_above_hull_meV_per_atom": 85, "magnetic_order": "none"}, "notes_on_the_results": {"notes": ["By Löwdin's projections, S2's p orbital along the axis of Vzz holds 1.45 electrons, and the two across it 1.66 each on average. These counts move charge from anions to cations, so they compare only between sites with like neighbours, and to about 0.03 electron. In our tests such counts followed large changes of a gradient, but not always those of about 10%.", "The remaining notes are on the crystal's structure and ground state.", "Another structure of this formula, one from OQMD in space group Pmm2, lies 33 meV per atom below the crystal.", "At its size, the gap in r²SCAN+rVV10 is typically 20 to 40% too narrow, by our tests, and can be under half the real one."]}, "run_times": {"this_property": ["r²SCAN+rVV10 single point with electric field gradients (8 atoms, 256 k-points): 23 s on 4 vCPUs (Intel Xeon).", "r²SCAN+rVV10 single point (8 atoms, 256 k-points): 14 s on 4 vCPUs (Intel Xeon).", "Together these used 2.5 vCPU-minutes."]}}